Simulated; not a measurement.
{"material": "amorphous Ge₆Se₇₄Te₂₀", "nominal_atomic_percent": {"Ge": 6.0, "Se": 74.0, "Te": 20.0}, "how_its_cells_were_made": "A learned potential (a NEP) cooled 6 melts of about 100 atoms (starting temperature 1200 K) at 0.7 K/ps, under 0.3 GPa, and another, PET-MAD, annealed them. VASP, in r²SCAN+rVV10 without spin, then relaxed each glass's atoms and volume at 0 K. The melts were cooled under a load, which was chosen to bring six trial glasses near their measured densities. So fast a quench leaves more disorder than a real glass has, and the composition may really crystallise or unmix.", "cell": "Number 5 of 6. One cell's values scatter about the glass's.", "atoms_in_the_cell": {"Ge": 6, "Se": 74, "Te": 20}, "structure": {"method": "A learned potential's quench, last relaxed in r²SCAN+rVV10 by our DFT code.", "cubic_cell_side_angstrom": 14.679, "positions_angstrom": {"Ge": [[13.96, 10.82, 12.43], [1.45, 6.3, 8.2], [4.72, 10.59, 0.76], [8.23, 9.7, 1.39], [9.14, 11.76, 3.91], [4.31, 7.58, 13.96]], "Se": [[13.18, 11.95, 10.43], [5.73, 14.39, 13.79], [6.32, 2.68, 1.18], [0.26, 6.75, 0.58], [1.59, 14.63, 1.14], [5.64, 8.78, 12.37], [6.87, 12.43, 4.03], [5.98, 10.91, 13.42], [8.74, 7.68, 9.85], [13.14, 13.46, 14.45], [7.19, 1.22, 8.17], [13.09, 7.53, 3.84], [4.02, 3.42, 10.16], [4.56, 2.75, 4.37], [11.95, 4.59, 1.85], [5.63, 6.31, 0.87], [1.63, 6.06, 4.74], [1.75, 14.19, 8.03], [11.26, 4.18, 10.09], [8.7, 11.87, 0.44], [12.91, 1.6, 1.75], [6.5, 1.22, 12.21], [9.21, 5.1, 7.41], [10.25, 12.76, 2.04], [4.13, 2.4, 2.1], [9.83, 3.56, 1.87], [3.0, 5.91, 13.06], [2.69, 5.01, 6.6], [0.29, 2.09, 0.83], [10.69, 1.07, 6.67], [7.45, 14.54, 4.98], [3.04, 7.3, 9.67], [0.2, 7.8, 6.85], [5.94, 6.94, 5.45], [6.11, 9.6, 2.42], [14.51, 13.29, 1.74], [13.38, 1.63, 4.09], [9.33, 3.17, 14.29], [3.93, 12.62, 1.71], [7.21, 8.68, 6.49], [12.44, 11.25, 14.21], [7.56, 4.15, 10.41], [12.38, 10.13, 7.15], [13.55, 3.82, 13.0], [14.13, 9.41, 8.51], [14.39, 5.5, 9.65], [1.49, 11.49, 12.83], [10.2, 12.19, 5.92], [6.86, 12.58, 10.39], [12.01, 5.28, 12.02], [7.95, 6.21, 11.49], [14.02, 2.94, 7.03], [8.69, 7.86, 14.6], [3.92, 6.3, 2.48], [2.01, 0.74, 6.06], [0.44, 1.67, 10.07], [13.41, 10.91, 5.17], [1.81, 11.92, 7.45], [4.93, 1.4, 7.66], [0.87, 4.27, 3.4], [10.84, 11.82, 10.82], [13.86, 8.46, 12.07], [7.48, 5.89, 4.06], [10.29, 14.13, 10.44], [9.36, 9.43, 3.47], [13.88, 13.15, 5.53], [9.99, 0.89, 14.11], [0.11, 8.27, 2.3], [3.68, 10.16, 4.86], [9.53, 2.84, 10.91], [3.6, 14.31, 11.37], [6.8, 8.68, 8.77], [2.9, 2.1, 13.48], [2.91, 9.16, 0.33]], "Te": [[0.9, 3.82, 11.24], [4.6, 0.3, 5.32], [4.88, 3.33, 12.71], [12.49, 4.2, 5.47], [11.43, 8.59, 11.24], [11.2, 8.11, 14.12], [11.43, 6.37, 6.84], [8.4, 3.89, 5.39], [7.6, 13.37, 8.06], [7.11, 0.27, 1.22], [11.65, 0.77, 12.15], [11.64, 14.23, 4.74], [4.88, 5.61, 9.24], [2.24, 11.53, 3.33], [1.12, 13.86, 11.69], [4.36, 11.74, 6.9], [11.09, 7.0, 2.39], [2.13, 4.92, 1.16], [12.55, 1.2, 8.33], [4.36, 12.2, 10.0]]}}, "density": {"method": "The volume that VASP's r²SCAN+rVV10 gave after the learned potential's quench.", "known_error": "It was about 4% under the measured density in 32 chalcogenide glasses and films.", "g_per_cm3": 4.64}, "thermal_conductivity": {"method": "Calculated by the harmonic theory of Allen and Feldman, in r²SCAN+rVV10 without spin, by our plane-wave PAW DFT code. That relaxed the cell's atoms again at its volume, to 0.003 eV/Å, and found its force constants by perturbation theory, at 300 eV and Γ. They were interpolated to 4×4×4 wavevectors, with the long-ranged forces of the Born charges. A mode's diffusivity sums its couplings to the others by the heat flux, and we gave that sum's delta function a Gaussian's standard deviation of 0.33 meV, which is four spacings of the lower half of the modes. The modes have Bose–Einstein statistics, and the structure is frozen at every temperature. Anharmonicity, the long free paths of sound waves, any electrons' heat and a film's interfaces are left out.", "known_error": "It usually reads low, and it failed its check on changes. For about 35 chalcogenide glasses and films at room temperature, it gave a median of about 0.75 of the measured value, and 0.6 to 1.15 for eight in ten. Most bulk selenides read about 0.7, as did Ge₂Sb₂Te₅, the best-measured film, while one laboratory's films and two Te-rich glasses mostly read high. It followed the changes among bulk Ge–Ga–Se glasses, but among like tellurides it did worse than assuming none. Other temperatures are unchecked, and many such glasses soften or crystallise below 600 K.", "at_300_k_w_per_m_k": 0.124, "along_x_y_and_z_at_300_k_w_per_m_k": [0.122, 0.125, 0.126], "by_temperature_w_per_m_k": {"100 K": 0.116, "150 K": 0.121, "200 K": 0.123, "250 K": 0.124, "300 K": 0.124, "400 K": 0.125, "500 K": 0.125, "600 K": 0.125}}, "dielectric_response": {"method": "Perturbation theory in r²SCAN+rVV10 by our DFT code, on one shifted k-point, with the ions' part from the harmonic modes at Γ. One soft mode can dominate that part in a cell.", "known_error": "These weren't checked against measurements, and defect levels in a quenched cell's gap can inflate them. In 99 chalcogenide cells the electronic constant was a median 6% above that of a method in VASP, and the static one 9%.", "electronic_dielectric_constant": 9.36, "static_dielectric_constant": 14.3, "mean_born_charges_e": {"Ge": 2.64, "Se": -0.54, "Te": 1.19}}, "run_times": ["r²SCAN+rVV10 relaxation, perturbation theory with a field and Allen–Feldman sums in our DFT code (100 atoms): 1,205 s on 16 vCPUs (AMD EPYC)."]}